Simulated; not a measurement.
{"formula": "LaYO3", "space_group": "Ibca", "property": "core-level shift in X-ray photoemission", "of": {"line": "Y 3d", "reference": "yttrium, in space group 194"}, "method": {"name": "r²SCAN without spin–orbit coupling, with a core electron taken out of one atom in a supercell of 40 atoms, and the valence electrons relaxed (ΔSCF). Our own script subtracts the reference crystal's result", "program": "VASP 6.6.1, with our DFT code and pydefect 0.10.1 for a charged supercell's images", "known_error": "In our tests on 16 lines of oxides with a gap, 11 shifts were 0.4 to 1.5 eV above the measured ones, by 1.1 on average, and the others, which were Ti's and those of the narrow-gap Bi₂O₂Se, were up to 0.8 below them."}, "notes": ["The hole leaves the supercell charged. The screening part includes a correction of +0.61 eV for its periodic images, with the electrons' permittivity of 3.9 that our DFT code gives in r²SCAN.", "Counted from the valence band's top, as the known error's measurements of such crystals are too, a shift tells as much of that top as of the atom's charge. Counted from the Fermi level, as most spectra are, the line would lie higher by up to that top's real distance from the conduction band. The top is r²SCAN's, whose error differs between kinds of state, so a small shift between two crystals with unlike tops may be the functional's.", "The sites of Y are numbered as the structure lists them, and a value without a site is the mean over its atoms.", "A positive shift is a higher binding energy than the reference's. The initial-state part is from the level's depth in the ground state, and the screening part is positive where the hole is screened less well than in the reference. Satellites, vibrations and surfaces are left out.", "The level's depth is from the crystal's own cell, and the screening part from two runs of the supercell with the same settings, with the hole and without. There the hole's atom is a species of its own, and the others may have softer PAW files.", "The reference was calculated at its measured structure.", "The remaining notes are on the crystal's structure and ground state.", "The gap in r²SCAN is typically 20 to 30% too narrow, by our tests."], "caution": "The crystal's structure or ground state is in some doubt; see the notes after the results.", "structure": {"cell": {"a": 10.971, "b": 10.992, "c": 11.023}, "sites": [["La", "8a", 0, 0, 0], ["La", "8d", 0.25, 0.2236, 0], ["Y", "8c", 0.2182, 0, 0.25], ["Y", "8e", 0, 0.25, 0.2779], ["O", "16f", 0.098, 0.142, 0.1342], ["O", "16f", 0.1308, 0.1037, 0.8497], ["O", "16f", 0.1404, 0.1262, 0.3907]], "relaxed_in": "r²SCAN", "starting_structure": "an ordered model of a disordered alloy, made by putting other elements into a structure from the Materials Project or the Crystallography Open Database and relaxing it with the learned potential PET-OMat"}, "values": {"binding_energy_from_the_valence_band_top_eV": 154.85, "binding_energy_shift_eV": -0.95, "initial_state_part_eV": -3.3, "screening_part_eV": 2.34, "binding_energy_from_the_valence_band_top_by_site_eV": {"Y1": 154.84, "Y2": 154.86}, "binding_energy_shift_by_site_eV": {"Y1": -0.96, "Y2": -0.94}, "initial_state_part_by_site_eV": {"Y1": -3.31, "Y2": -3.29}, "screening_part_by_site_eV": {"Y1": 2.34, "Y2": 2.35}, "counted_from": "the valence band's top", "reference_counted_from": "the Fermi level"}, "ground_state": {"method": "r²SCAN", "program": "our DFT code", "energy_above_hull_meV_per_atom": 32, "magnetic_order": "none"}, "notes_on_the_results": {"notes": ["The remaining notes are on the crystal's structure and ground state.", "Another structure of this formula, one from the Materials Project in space group Pnma, lies 16 meV per atom below the crystal."]}, "run_times": {"this_property": ["Our DFT code, r²SCAN DFPT permittivity and Born charges with their ground state (40 atoms, 16 k-points, further k-points of its own for the field's response): 27 s on 16 vCPUs (AMD EPYC).", "pydefect, image-charge correction: 2 s on 4 vCPUs (AMD EPYC).", "Its runs, timed or not, include those on its reference."]}}